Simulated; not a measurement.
{"formula": "Rh2O3", "space_group": "Pbcn", "property": "surface energy and band edges", "of": {"face": "(0 1 0)", "termination": "O, with 2 O at 0.29 Å beneath it as cut"}, "method": {"name": "r²SCAN on a slab, with HSE06 for the band edges that are marked so", "program": "dft", "known_error": "In our tests on ten faces, ionisation energies were on average 0.4 eV off in HSE06 and 0.8 in r²SCAN, and up to 1.1 and 1.7 too low (MgO), and seven faces' affinities 0.3 and 0.4 eV off on average, and up to 0.9 and 1.2; the surface energy is untested."}, "notes": ["The band edges given are the crystal's own.", "The surface stress is rough: in our test on one face of a metal, it went from 0.8 to 1.9 N/m with the mesh and the thickness.", "The cut breaks 20.4 Rh–O (2.03 to 2.11 Å) bonds per nm², for the two new faces together.", "The slab is bare and stoichiometric. A learned potential (PET-OMat) chose its cut and starting positions, from which r²SCAN relaxed it, with its middle held. A reconstruction may have been missed.", "The remaining notes are on the crystal's structure and ground state.", "The measured crystal that matches it was made under high pressure, and may be only metastable at normal pressure."], "caution": "Some of these results are doubtful; see the notes after them.", "structure": {"cell": {"a": 7.265, "b": 5.183, "c": 5.389}, "sites": [["Rh", "8d", 0.1063, 0.2497, 0.0308], ["O", "4c", 0, 0.5511, 0.25], ["O", "8d", 0.1512, 0.1062, 0.3872]], "relaxed_in": "r²SCAN", "starting_structure": "a measured one from the Crystallography Open Database", "slab": {"atoms": 60, "thickness_A": 15.5, "surface_cell": {"a": 5.39, "b": 7.27, "gamma": 90.0}}}, "values": {"surface_energy_J_per_m2": 2.05, "ionisation_energy_eV": 6.12, "electron_affinity_eV": 5.15, "ionisation_energy_hse06_eV": 7.01, "electron_affinity_hse06_eV": 4.47, "work_function_eV": 5.54, "gap_at_face_eV": 0.0, "tensile_surface_stress_averaged_over_directions_N_per_m": 1.8, "outer_atoms_move_out_from_slab_middle_A": {"O": -0.11}}, "ground_state": {"method": "r²SCAN", "program": "dft", "energy_above_hull_meV_per_atom": 0, "magnetic_order": "none"}, "notes_on_the_results": {"notes": ["The face has states of its own at the Fermi level. Moments or a larger reconstruction could open a gap and lower the energy.", "HSE06 was run on a mesh that is coarse for a slab with no gap, so its band edges are less sure.", "The remaining notes are on the crystal's structure and ground state.", "In our tests on compounds of Rh, Ir, Pd, Pt or Au with oxygen or a halogen, so narrow a gap in r²SCAN was typically 45 to 65% narrower than HSE06's, which may itself be too wide."]}, "run_times": {"this_property": ["The learned potential PET-OMat, first guess at the structure, which DFT may not use (20 atoms): 8 s on 4 vCPUs (Intel Xeon).", "The learned potential PET-OMat, screening and relaxations of candidate slabs, 3 runs (at most 128 atoms): from 85 s (1 face) to 5.1 min (12 faces) on 16 vCPUs (AMD EPYC), summing to 8.1 min.", "r²SCAN relaxation in a fixed cell, 8 runs (cell with vacuum): from 22 s (40 atoms, 20 k-points, 6 steps) to 74 s (60 atoms, 35 k-points, 5 steps) on 16 vCPUs (AMD EPYC), summing to 5.6 min.", "r²SCAN single point, 10 runs: from 20 s (20 atoms, 1,144 k-points) to 2.9 min (60 atoms, 88 k-points, cell with vacuum) on 16 vCPUs (AMD EPYC), summing to 11 min.", "r²SCAN single point, 5 runs: from 17 s to 43 s (both of those: 40 atoms, 12 k-points, cell with vacuum) on 4 vCPUs (AMD EPYC), summing to 2.1 min.", "r²SCAN single point with band energies, 2 runs (60 atoms, cell with vacuum): 65 s (36 k-points, bands at 28 k-points) and 2.9 min (88 k-points, bands at 29 k-points) on 16 vCPUs (AMD EPYC).", "r²SCAN single point with band energies, 2 runs (20 atoms, bands at 1 k-point): 11 s (90 k-points) and 15 s (96 k-points) on 4 vCPUs (AMD EPYC).", "HSE06 single point with band energies (20 atoms, 90 k-points, bands at 4 k-points): 80 s on 16 vCPUs (Intel Xeon).", "HSE06 single point, 3 runs (40 atoms, 12 k-points, cell with vacuum): 85 s to 2.8 min each on 16 vCPUs (AMD EPYC), summing to 5.7 min.", "Together these used 9.6 vCPU-hours.", "These runs were for 4 cuts of its faces together."]}}